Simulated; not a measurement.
{"formula": "BaMg4Au2", "space_group": "P4_2/mnm", "property": "relaxed structure and formation energy", "method": {"name": "r²SCAN", "program": "our DFT code", "known_error": "On alloys and other crystals with few anions or none in our tests, it missed measured formation enthalpies by 0.05 eV per atom and volumes by 1.5% on average. Its competing phases and elements may have used any of our builds. Put on one zero, their energies agreed within 0.13 meV per atom in nine of ten, but about one magnetic run in fifty ended in another state."}, "notes": ["A learned potential took the relaxation's first steps, and DFT finished it. No distortion of lower symmetry was looked for, except any that an order of spins or orbitals brings, so the crystal may be unstable against one.", "The values with spin–orbit coupling rest on a further run, with no atom moved. All the others leave it out. In our tests on six compounds, our DFT code and VASP differed by 0.01 eV per atom on average in the coupling's effect on the formation energy.", "The hull is built from a list of measured and predicted phases of these elements, in the same method. Most of those were relaxed by a learned potential and then loosely by DFT, which in a few left the potential's cell as it was.", "In our tests the cohesive energies of 22 transition metals missed by 0.4 eV per atom on average, and a compound carries its elements' errors in proportion.", "The states at the Fermi level are averaged over about 0.1 eV.", "The formation energy is relative to bcc Ba, hcp Mg and fcc Au.", "Our list of phases has no other structure of this formula, so none was compared."], "structure": {"cell": {"a": 8.643, "c": 4.482}, "sites": [["Ba", "2a", 0, 0, 0], ["Mg", "8i", 0.1601, 0.5869, 0], ["Au", "4f", 0.2792, 0.2792, 0]], "relaxed_in": "r²SCAN", "before_relaxation": {"source": "a calculated one, made by putting other elements into a structure from the Materials Project or the Crystallography Open Database and relaxing it with the learned potential PET-OMat", "space_group": "P4_2/mnm", "cell": {"a": 8.668, "c": 4.562}, "sites": [["Ba", "2a", 0, 0, 0], ["Mg", "8i", 0.1602, 0.5873, 0], ["Au", "4f", 0.2775, 0.2775, 0]]}}, "values": {"formation_energy_eV_per_atom": -0.52, "energy_above_hull_meV_per_atom": 0, "cohesive_energy_eV_per_atom": 2.77, "band_gap_eV": 0.0, "states_at_fermi_level_per_eV_per_atom": 0.43, "unenhanced_sommerfeld_coefficient_mJ_per_K2_per_mol_of_atoms": 1.02, "density_g_per_cm3": 6.23, "volume_Å3_per_atom": 23.91, "magnetic_order": "none", "formation_energy_with_spin_orbit_eV_per_atom": -0.531, "band_gap_with_spin_orbit_eV": 0.0, "states_at_fermi_level_with_spin_orbit_per_eV_per_atom": 0.44, "dimensions_of_bonding": 3, "is_polar": false, "nearest_neighbours_Å": {"Mg–Au": 2.84, "Ba–Au": 3.41}, "neighbours": {"Ba": "6 Au (2 at 3.41 and 4 at 3.51 Å) and 12 Mg (8 at 3.77 and 4 at 3.83 Å)", "Mg": "3 Au (2 at 2.84 and 1 at 2.85 Å), 6 Mg (1 at 3.09, 1 at 3.15 and 4 at 3.16 Å) and 3 Ba (2 at 3.77 and 1 at 3.83 Å)", "Au": "6 Mg (4 at 2.84 and 2 at 2.85 Å) and 3 Ba (1 at 3.41 and 2 at 3.51 Å)"}, "lowest_mixture_of_other_formulas": [{"formula": "Ba2Mg12Au7", "space_group": "P-6", "share_of_atoms": 0.429, "formation_energy_eV_per_atom": -0.553, "structure_is_from": "Alexandria"}, {"formula": "BaMg5Au2", "space_group": "Immm", "share_of_atoms": 0.327, "formation_energy_eV_per_atom": -0.456, "structure_is_from": "Alexandria"}, {"formula": "BaMg2Au", "space_group": "Cmcm", "share_of_atoms": 0.245, "formation_energy_eV_per_atom": -0.483, "structure_is_from": "OQMD"}], "energy_above_that_mixture_meV_per_atom": -16}, "notes_on_the_results": {"notes": ["The relaxed crystal is itself among the listed phases, one from Alexandria.", "No moments survive from a start with parallel spins."]}, "run_times": {"relaxation_and_ground_state": ["The learned potential PET-MAD, first guess at the structure, which DFT may not use (14 atoms): 20 s on 4 vCPUs (AMD EPYC).", "Our DFT code, r²SCAN single point, 4 runs (14 atoms): from 13 s (90 k-points, light settings) to 29 s (252 k-points) on 4 vCPUs (AMD EPYC), summing to 83 s.", "Our DFT code, r²SCAN relaxation, 2 runs (14 atoms): 14 s (252 k-points, 5 steps) and 16 s (108 k-points, 7 steps) on 16 vCPUs (AMD EPYC).", "Our DFT code, r²SCAN single point with band energies (14 atoms, 160 k-points, bands at 93 k-points): 14 s on 16 vCPUs (AMD EPYC).", "Our DFT code, r²SCAN single point with density of states (14 atoms, 64 k-points, 512-point k-mesh for the density of states): 13 s on 16 vCPUs (AMD EPYC).", "Our DFT code, r²SCAN+SOC single point with density of states (14 atoms, 64 k-points, 512-point k-mesh for the density of states): 40 s on 16 vCPUs (AMD EPYC).", "Together these used 33 vCPU-minutes."]}}